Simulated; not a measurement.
{"formula": "GaAl4P5", "space_group": "Imm2", "property": "point defect", "of": {"defect": "Al vacancy", "site": ["Al", "4d", 0, 0.4002, 0]}, "method": {"name": "r²SCAN supercell at one k-point, searched from several starting structures in PBEsol, corrected for its size, and set against HSE06's band edges", "program": "VASP 6.6.1, with our DFT code for the band edges and the permittivity, and pydefect 0.10.1 for the correction", "known_error": "This sort of defect wasn't checked systematically, but donors' levels deeper than 0.1 eV were 0.4 eV from measured ones on average, and anion vacancies' 0.6 eV, and localised holes were up to 0.8 eV too deep; formation energies were 0.5 eV off for Schottky and Frenkel pairs, nearly all in halides, and a like calculation of neutral oxygen vacancies was 0.8 eV off."}, "notes": ["At a charge of −1 or above, the vacancy's holes can bond the anions around it in many ways. So further starting structures brought those anions together, or moved one towards the empty site. The most promising new structures, if any, were also relaxed in r²SCAN, and count where it finds them clearly lower. A still lower one isn't ruled out.", "The remaining notes are on the crystal's structure and ground state.", "The gap in r²SCAN is typically 20 to 30% too narrow, by our tests."], "caution": "Some of these results are doubtful; see the notes after them.", "values": {"host_band_gap_eV": 2.27, "stable_charges": [3, 1, -1, -2, -3], "further_charges_may_be_stable": true, "transition_levels": [{"charges": "+3/+1", "above_valence_band_eV": 0.81, "below_conduction_band_eV": 1.46}, {"charges": "+1/-1", "above_valence_band_eV": 1.2, "below_conduction_band_eV": 1.07}, {"charges": "-1/-2", "above_valence_band_eV": null, "below_conduction_band_eV": null}, {"charges": "-2/-3", "above_valence_band_eV": 1.85, "below_conduction_band_eV": 0.42, "kind": "hole localised at the defect"}], "formation_energy_with_fermi_level_at_valence_band_top_eV": {"+3": 0.83, "+2": 1.73, "+1": 2.45, "0": 4.02, "-1": 4.85, "-2": 6.23, "-3": 8.08}, "formation_energy_with_fermi_level_in_mid_gap_eV": 3.59, "growth_for_these_energies": {"favours_the_defect": "most", "chemical_potentials_from_elements_at_0_K_eV": {"Al": -1.49}, "in_equilibrium_with": ["elemental P", "solid AlP from the Materials Project"]}, "opposite_growth": {"chemical_potentials_from_elements_at_0_K_eV": {"Al": -0.44}, "in_equilibrium_with": ["elemental Ga", "solid AlP from the Materials Project", "solid GaP from the Materials Project"], "adds_to_formation_energy_eV": 1.05}, "unpaired_electrons": {"+3": 0, "+1": 0, "-1": 2, "-2": 1, "-3": 0}, "capture_of_a_carrier": {"charge_before": 3, "captures": "electron", "zero_phonon_line_eV": 1.37, "relaxation_energy_eV": 0.34, "mean_phonon_energy_meV": 17, "huang_rhys_factor": null, "classical_barrier_to_nonradiative_capture_eV": null, "emission_peak_if_radiative_eV": 1.03, "emission_width_at_300_K_eV": 0.32}}, "structure": {"cell": {"a": 3.873, "b": 19.354, "c": 5.471}, "sites": [["Ga", "2a", 0, 0, 0], ["Al", "4d", 0, 0.1998, 0.0002], ["Al", "4d", 0, 0.4002, 0], ["P", "2b", 0, 0.5, 0.7497], ["P", "4d", 0, 0.0999, 0.7497], ["P", "4d", 0, 0.3, 0.7502]], "relaxed_in": "r²SCAN", "starting_structure": "a guess, made by putting other elements into another crystal's structure, and relaxing or resizing it with learned potentials"}, "ground_state": {"method": "r²SCAN", "program": "our DFT code", "energy_above_hull_meV_per_atom": 2, "magnetic_order": "none"}, "notes_on_the_results": {"notes": ["Charges from +3 to −3 were calculated, in a supercell of 50 atoms whose images lie 9.5 Å apart. There, at one mean-value k-point, away from Γ, VASP relaxed 50 defect structures with PBEsol, and then, with r²SCAN, the best at each charge that the defect held. A relaxation stops, often at its first step in the second functional, once it is predicted to gain under 4 meV more in the first or 8 meV in the second, and that gain is counted. One that runs out of steps may have up to 50 meV left. The size correction (after Kumagai and Oba) uses a static permittivity of 9.9. Of two sites it is on the one that is lowest at a charge of −3, by 0.00 eV in PBEsol. Its other charges were started only there, and on another site its levels may differ.", "Aligned by the mean electrostatic potential, HSE06's valence-band top lies 0.31 eV below r²SCAN's, and its conduction-band bottom 0.05 eV above r²SCAN's, whose gap is 1.91 eV with the supercell's settings. Unless it is said below, a deep level stays put while those edges move, so its depth changes by that edge's shift.", "The level (+3/+1) takes more than one electron at once, but there the charge +2 lies 0.09 eV higher, so near that a negative U isn't shown. The level (+1/−1) takes more than one electron at once (negative U), and there the charge 0 lies 0.37 eV higher. The level (−1/−2) isn't settled, since if the localised hole comes out too deep, it comes out too near the valence band. The crossing (−1/−3) doesn't depend on that, and lies 1.61 eV above the valence-band top. At the level (−2/−3) the hole is localised on a single P (one with 2 Al and 1 Ga neighbours). Its energy is taken from the orbital that it empties, in the distorted cell with that orbital filled, since r²SCAN would spread it out, and moves with the valence-band top from r²SCAN to HSE06.", "At a charge of −3, its 4 nearest P (at first 2.37 Å away) move about 0.15 Å inwards. At a charge of −1, with two unpaired electrons and 68% of the atoms' spin on three P, its 4 nearest P (at first 2.37 Å away) move by up to 0.2 Å inwards. At a charge of +1, one P atom nearby moves 2.4 Å, into the empty site, and then has 3 P at 2.27 Å. At a charge of +3, one P atom nearby moves 2.3 Å, into the empty site, and then has 3 P at 2.27 Å. At a charge of −2 the defect has the localised hole. 55% of its orbital is on one P. The P's bond to Ga, of 2.32 Å, lengthens by 0.03 Å, and its 2 bonds to Al, of 2.32 Å, lengthen by 0.03 Å. The P moves 0.23 Å relative to those neighbours.", "These energies put the crystal 2 meV per atom above its competing phases of other formulas, which is within the functional's error, so it is taken as level with them, which narrows the chemical potentials' range or fixes them.", "At a charge of +3 the defect can capture an electron from the conduction-band bottom, which frees 1.37 eV. The atoms then move, by 4.0 amu^½ Å in mass-weighted distance, and give 0.34 eV to phonons, so the emission peaks at 1.03 eV. By the forces that set off that motion, the phonons' mean energy is 17 meV. That makes the band 0.18 eV wide at half its height in the cold, and 0.32 eV at 300 K. The classical barrier to capture and the Huang–Rhys factor are too sensitive to the small forces that were left on the initial structure to be given. Any error in HSE06's gap passes into these energies. This capture is at the level (+3/+2), 0.90 eV above the valence-band top and 1.37 eV below the conduction-band bottom. That isn't among the levels above, since the state at a charge of +2 misses being stable by 0.09 eV where it comes nearest. In that state, with one unpaired electron and 55% of the atoms' spin on two Ga and one Al, one P atom nearby moves 2.4 Å, into the empty site, and then has 3 P at 2.27 Å. Stiff modes rule the phonons' mean energy, so a Huang–Rhys factor made from it would be a lower bound. In our tests in GaN, this method's emission peaks were 0.15 to 0.9 eV too low.", "These numbers aren't settled, and are only for information. Counted from the valence-band top, the runs put the level (−1/−2) at 1.38 eV.", "The size correction reaches 2.3 eV, so the energy at a charge of −3 is less sure. The charge −2 is stable by only 0.24 eV, which is within this method's error, so it may not be stable at all. Each charge's spin was chosen at a k-point that splits degenerate levels, and in PBEsol unless another came close there, so a higher one may be the true one. At a charge of +1 and +3 it has in effect become P on Al's site beside a vacancy of P. No barrier to that change was calculated, so a plain vacancy may persist, with other levels. Only the nearest neighbours are listed, so longer bonds may be left out."]}, "run_times": {"this_property": ["Our DFT code, r²SCAN single point (10 atoms, 48 k-points): 7 s on 4 vCPUs (AMD EPYC).", "Our DFT code, HSE06 single point with band energies (10 atoms, 64 k-points, bands at 2 k-points): 63 s on 16 vCPUs (AMD EPYC).", "Our DFT code, r²SCAN single point with band energies (10 atoms, 144 k-points, bands at 4 k-points): 11 s on 4 vCPUs (AMD EPYC).", "Our DFT code, r²SCAN DFPT Γ-point phonons, permittivity and Born charges with their ground state (10 atoms, 80 k-points, further k-points of its own for the field's response): 35 s on 16 vCPUs (AMD EPYC).", "pydefect, finite-size charge corrections, 60 runs: 1 to 5 s each on 4 vCPUs (AMD EPYC), summing to 2.2 min.", "Its runs, timed or not, include those on the perfect crystal, and any on an element, but not those behind its hull of competing phases."]}}